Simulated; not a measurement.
{"formula": "BaSr2Mn2Si4O14", "space_group": "C2", "property": "lattice thermal conductivity", "of": {"temperature_K": 600}, "method": {"name": "the phonons' Boltzmann equation with three-phonon, four-phonon and isotope scattering but none by spins, and wave-like tunnelling between branches, on forces from r²SCAN+U", "program": "The DFT code, phono3py 4.13 and FourPhonon 1.3, with our own scripts for the force constants", "known_error": "In our test of r²SCAN near 300 K on 44 crystals that are bonded in three dimensions, it lay typically 13% above single crystals' measured values and 50% above polycrystals', and one in ten was off by a factor of 2. None of those was a metal or a magnet, or held hydrogen."}, "notes": ["The conductivity is a mean over directions, for the perfect lattice as it is at 0 K, whether or not that survives to this temperature.", "The force constants were fitted to the forces in 142 randomly displaced supercells, with Born charges found by perturbation theory with PBEsol+U, on the crystal as relaxed in that, with a U of 3.9 eV on Mn.", "The forces are those of the ferromagnetic state that was calculated, at 0 K. Heat that the spins carry is left out, and so is their scattering of phonons. That scattering would lower the lattice's part, above all where the spins are disordered. In our test at 300 K, MnF₂, MnO and MnTe, and NiO and Fe₂O₃ with a U, came out at 0.7 to 1.4 times their measured conductivities, but Cr₂O₃ at 3.4 times.", "The strongest bonds set the cubic forces' share, which says little of a loosely held atom.", "The carriers' medians are weighted by the heat that each mode carries, and that of the free path needn't be the product of the other two. These medians follow whichever modes still carry the heat, so more scattering can raise them.", "Branches are counted from the lowest at each wavevector.", "The phonons' mesh has 270 wavevectors, and a listed mode's share of the heat is that of all its equivalent wavevectors together. The modes nearest Γ also stand for the longer waves that the mesh misses, so their shares, and those of the lowest frequencies, depend on the mesh.", "Tunnelling between branches is in the conductivity, and is left out of the shares of the heat and of the medians.", "The grains' walls are taken to scatter every phonon. The values by axis within one grain have the bulk crystal's tunnelling.", "An element's sites are numbered in the order in which the structure lists them.", "The heat capacity and the diffusivity too are the vibrations' alone.", "Wavevectors q are in the reciprocal axes of the conventional cell.", "The remaining notes are on the crystal's structure and ground state.", "In our tests on oxides, the gap in r²SCAN with a U missed measured ones by 0.5 eV on average, and was about as often too wide as too narrow.", "r²SCAN+U can choose the wrong magnetic order, or give one to a crystal that really has none."], "caution": "The crystal's structure or ground state is in some doubt; see the notes after the results.", "structure": {"cell": {"a": 14.665, "b": 7.789, "c": 5.165, "beta": 93.33}, "sites": [["Ba", "2a", 0, 0.0032, 0], ["Sr", "4c", 0.2039, 0.3246, 0.9814], ["Mn", "2a", 0, 0.53, 0], ["Mn", "2b", 0, 0.3366, 0.5], ["Si", "4c", 0.1309, 0.6532, 0.462], ["Si", "4c", 0.1742, 0.0303, 0.5141], ["O", "4c", 0.0599, 0.3533, 0.1929], ["O", "4c", 0.0621, 0.7055, 0.221], ["O", "4c", 0.0966, 0.146, 0.6347], ["O", "4c", 0.099, 0.5141, 0.6688], ["O", "4c", 0.1623, 0.8306, 0.6236], ["O", "4c", 0.184, 0.0348, 0.2088], ["O", "4c", 0.2272, 0.5886, 0.3301]], "relaxed_in": "r²SCAN+U (U = 1.7 eV on Mn)", "starting_structure": "a measured one from the Crystallography Open Database"}, "values": {"conductivity_W_per_m_K": 1.9, "conductivity_by_axis_W_per_m_K": {"a": 1.8, "b": 1.9, "c": 2.1}, "isotopically_pure_conductivity_W_per_m_K": 1.9, "conductivity_in_100_nm_grains_W_per_m_K": 1.7, "conductivity_by_axis_within_one_100_nm_grain_W_per_m_K": {"a": 1.6, "b": 1.7, "c": 1.8}, "frequency_below_which_heat_is_carried_in_100_nm_grains_cm-1": {"50%": 63, "90%": 338}, "percent_of_heat_by_the_lowest_three_branches_in_100_nm_grains": 70, "lattice_thermal_diffusivity_mm2_per_s": 0.68, "isochoric_heat_capacity_MJ_per_m3_K": 2.88, "heat_carriers": {"median_free_path_nm": 16, "median_speed_km_per_s": 3.1, "median_lifetime_ps": 4.3, "percent_of_heat_capacity_that_carries_half_the_heat": 0.4}, "frequency_below_which_heat_is_carried_cm-1": {"50%": 58, "90%": 282}, "percent_of_heat_by_frequency_cm-1": {"0 to 100": 78, "100 to 200": 9, "200 to 300": 3, "300 to 400": 2, "400 to 500": 2, "500 to 600": 1, "over 600": 4}, "percent_of_heat_by_branch": {"1": 20, "2": 30, "3": 26, "4": 1, "5": 1, "6": 1, "7 to 69": 20}, "modes_that_carry_the_most_heat": [{"branch": 3, "at": "q = (0, 0, 1/9)", "equivalent_wavevectors": 2, "frequency_cm-1": 45, "speed_km_per_s": 6.0, "lifetime_ps": 13, "percent_of_heat": 6.4}, {"branch": 3, "at": "q = (0, 1/5, 0)", "equivalent_wavevectors": 2, "frequency_cm-1": 58, "speed_km_per_s": 6.1, "lifetime_ps": 7.5, "percent_of_heat": 4.6}, {"branch": 3, "at": "q = (1/3, 0, 0)", "equivalent_wavevectors": 2, "frequency_cm-1": 47, "speed_km_per_s": 5.9, "lifetime_ps": 8.9, "percent_of_heat": 4.4}, {"branch": 2, "at": "q = (0, 1/5, 1/9)", "equivalent_wavevectors": 4, "frequency_cm-1": 42, "speed_km_per_s": 3.4, "lifetime_ps": 11, "percent_of_heat": 3.3}, {"branch": 3, "at": "q = (0, 1/5, 1/9)", "equivalent_wavevectors": 4, "frequency_cm-1": 70, "speed_km_per_s": 5.3, "lifetime_ps": 4.3, "percent_of_heat": 3.1}, {"branch": 2, "at": "q = (0, 0, 1/9)", "equivalent_wavevectors": 2, "frequency_cm-1": 28, "speed_km_per_s": 3.6, "lifetime_ps": 14, "percent_of_heat": 2.5}, {"branch": 2, "at": "q = (1/3, 0, −1/9)", "equivalent_wavevectors": 2, "frequency_cm-1": 36, "speed_km_per_s": 3.2, "lifetime_ps": 18, "percent_of_heat": 2.4}, {"branch": 2, "at": "q = (1/3, 0, 1/9)", "equivalent_wavevectors": 2, "frequency_cm-1": 38, "speed_km_per_s": 3.4, "lifetime_ps": 16, "percent_of_heat": 2.2}], "heat_capacity_weighted_anharmonic_linewidth_percent_of_frequency": 3.6, "cubic_forces_at_classical_thermal_displacements_percent_of_harmonic": 20, "four_phonon_percent_of_heat_carrying_phonons_scattering": 12, "tunnelling_percent_of_conductivity": 33}, "ground_state": {"method": "r²SCAN+U", "program": "dft", "energy_above_hull_meV_per_atom": 0, "magnetic_order": "ferromagnetic", "kind_of_order_is_decided_in_this_method": false}, "notes_on_the_results": {"notes": ["The conductivity would be 10% higher without four-phonon scattering, and unchanged in the relaxation-time approximation.", "Our own correction for the longest sound waves, which phono3py's mesh samples poorly, gives 13% of the conductivity.", "Tunnelling isn't calculated again for the mean values without four-phonon scattering, with one isotope of each element and in grains, but is held at 0.64 W/(m K).", "By the fitted force constants, the lowest optical mode at Γ is 86 cm⁻¹, with 60% of its kinetic energy on Ba and 26% on O (11% on O5); and the lowest mode of the waves that double the cell, at the zone-boundary point q = (1, 0, 0), is 40 cm⁻¹, moving the atoms mostly along b, with 40% of its kinetic energy on O, 32% on Sr and 20% on Si (12% on Si2).", "A separate calculation of its harmonic spectrum, by frozen waves, found no imaginary mode at its own wavevectors.", "The remaining notes are on the crystal's structure and ground state.", "The magnetic order is undecided, since the lowest states are too close to rank with confidence."]}, "run_times": {"this_property": ["Drawing of randomly displaced supercells: 4 s on 4 vCPUs (AMD EPYC).", "r²SCAN+U single point, 146 runs (spin-polarised): from 15 s (69 atoms, 4 k-points) to 67 s (115 atoms, 2×2×2 k-mesh) on 16 vCPUs (AMD EPYC), summing to 79 min.", "PBEsol+U single point, 4 runs (23 atoms, spin-polarised): from 17 s (24 k-points, light settings) to 26 s (36 k-points) on 4 vCPUs (AMD EPYC), summing to 85 s.", "PBEsol+U single point (23 atoms, 147 k-points, spin-polarised): 29 s on 16 vCPUs (AMD EPYC).", "PBEsol+U search for the lowest filling of the orbitals, 2 runs (23 atoms, 9 k-points, spin-polarised, light settings): 12 to 16 s each on 4 vCPUs (AMD EPYC).", "PBEsol+U relaxation (23 atoms, 36 k-points, spin-polarised, 6 steps): 22 s on 16 vCPUs (AMD EPYC).", "PBEsol+U single point with band energies, 3 runs (23 atoms, 147 k-points, spin-polarised): from 29 s (bands at 15 k-points) to 47 s (bands at 79 k-points) on 16 vCPUs (AMD EPYC), summing to 1.8 min.", "PBEsol+U DFPT permittivity and Born charges with their ground state (23 atoms, 60 k-points, 72-point k-mesh for the field's response in a reduced basis, spin-polarised): 4.3 min on 16 vCPUs (AMD EPYC).", "phono3py and FourPhonon, phonon Boltzmann transport with three-phonon scattering and randomly sampled four-phonon processes, after a fit of force constants to given forces (23 atoms, 270 three-phonon q-points): 13 min on 16 vCPUs (AMD EPYC).", "Together these used 26 vCPU-hours."]}}